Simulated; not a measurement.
{"formula": "FePtCl6", "space_group": "C2/c", "property": "band gap", "method": {"name": "HSE06, without phonons or spin–orbit coupling, but for the values that name the coupling", "program": "dft", "known_error": "In our tests on 44 magnetic insulators of 3d metals, HSE06 missed the measured gap, mostly an edge of absorption, by 0.7 eV on average, and was usually too wide."}, "notes": ["HSE06's band edges were sought on its k-mesh, at points where the ground state's bands lie at or near their edges, and where its own levels pointed to a narrower gap. So a place that symmetry doesn't fix is usually taken from those bands, and is only rough.", "That is with the moments along c, and is only an estimate, since a magnet's band edges may be other states in the two methods.", "Coordinates of k are in the reciprocal axes of the conventional cell.", "The remaining notes are on the crystal's structure and ground state.", "r²SCAN+U+rVV10 can choose the wrong magnetic order, or give one to a crystal that really has none."], "values": {"band_gap_eV": 2.14, "gap_type": "direct", "valence_top_at": "near k = (0.21, 0.62, 0.34)", "conduction_bottom_at": "near k = (0.21, 0.62, 0.34)", "least_direct_gap_eV": 2.14, "band_gap_with_spin_orbit_eV": 2.18, "sizes_of_the_largest_moments_within_atomic_spheres_μB": {"Fe": 3.61}}, "structure": {"cell": {"a": 6.1, "b": 10.672, "c": 11.333, "beta": 90.06}, "sites": [["Fe", "4e", 0, 0.0032, 0.25], ["Pt", "4e", 0, 0.3337, 0.25], ["Cl", "8f", 0.1489, 0.177, 0.1317], ["Cl", "8f", 0.1637, 0.4867, 0.1313], ["Cl", "8f", 0.1889, 0.1621, 0.6302]], "relaxed_in": "r²SCAN+U+rVV10 (U = 2.5 eV on Fe)", "starting_structure": "a calculated one from the Open Quantum Materials Database"}, "ground_state": {"method": "r²SCAN+U+rVV10", "program": "dft", "energy_above_hull_meV_per_atom": 0, "band_gap_eV": 1.53, "band_gap_with_spin_orbit_eV": 1.57, "magnetic_order": "antiferromagnetic"}, "notes_on_the_results": {"notes": ["The valence bands are as high at the zone-boundary point k = (0, 1, 0), to within 0.01 eV.", "The gap with spin–orbit coupling is HSE06's, plus the 0.04 eV that the coupling adds to the gap in r²SCAN+U+rVV10 on this structure."]}, "run_times": {"this_property": ["HSE06 single point with band energies (16 atoms, 24 k-points, bands at 5 k-points, spin-polarised): 66 s on 16 vCPUs (AMD EPYC)."]}}